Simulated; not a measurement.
{"formula": "C10H12N2O2S", "space_group": "P-1", "property": "band gap", "method": {"name": "HSE06, without phonons or spin–orbit coupling, but for the values that name the coupling", "program": "dft", "known_error": "In our tests on crystals of molecules or rare-gas atoms, HSE06's gap was 2 to 4.6 eV narrower than our G₀W₀'s and 3.8 narrower than one measured band gap, though 0.3 above one edge of absorption."}, "notes": ["Coordinates of k are in the reciprocal axes of the conventional cell."], "structure": {"cell": {"a": 5.62, "b": 10.112, "c": 10.141, "alpha": 109.39, "beta": 95.83, "gamma": 100.39}, "sites": [["C", "2i", 0.0195, 0.1983, 0.4748], ["C", "2i", 0.0619, 0.9467, 0.7749], ["C", "2i", 0.1216, 0.8458, 0.6596], ["C", "2i", 0.1154, 0.7578, 0.0765], ["C", "2i", 0.1421, 0.9981, 0.2456], ["C", "2i", 0.2225, 0.1418, 0.4943], ["C", "2i", 0.2846, 0.0418, 0.3794], ["C", "2i", 0.2935, 0.5073, 0.3432], ["C", "2i", 0.3433, 0.365, 0.2584], ["C", "2i", 0.403, 0.7186, 0.9063], ["H", "2i", 0.029, 0.7253, 0.4344], ["H", "2i", 0.1714, 0.9833, 0.8799], ["H", "2i", 0.1537, 0.5641, 0.9409], ["H", "2i", 0.1393, 0.488, 0.3971], ["H", "2i", 0.189, 0.2978, 0.175], ["H", "2i", 0.2808, 0.8025, 0.675], ["H", "2i", 0.245, 0.5649, 0.2742], ["H", "2i", 0.3285, 0.1748, 0.6], ["H", "2i", 0.3578, 0.9356, 0.086], ["H", "2i", 0.3876, 0.3036, 0.3242], ["H", "2i", 0.4426, -0.0032, 0.3916], ["H", "2i", 0.4532, 0.5749, 0.4229], ["O", "2i", 0.4476, 0.6047, 0.8086], ["O", "2i", 0.4915, 0.1567, 0.0676], ["N", "2i", 0.2144, 0.8989, 0.1285], ["N", "2i", 0.2156, 0.6738, 0.9698], ["S", "2i", 0.1225, 0.3221, 0.8679]], "relaxed_in": "r²SCAN+rVV10", "starting_structure": "a measured one from the Crystallography Open Database"}, "values": {"band_gap_eV": 4.36, "gap_type": "indirect, but nearly direct", "valence_top_at": "Γ", "conduction_bottom_at": "zone-boundary point k = (0.5, 0, 0)", "least_direct_gap_eV": 4.38, "least_direct_gap_at": "zone-boundary point k = (0.5, 0, 0)", "band_gap_with_spin_orbit_eV": 4.36}, "ground_state": {"method": "r²SCAN+rVV10", "program": "dft", "energy_above_hull_meV_per_atom": 174, "band_gap_eV": 3.5, "magnetic_order": "none"}, "notes_on_the_results": {"notes": ["Spin–orbit coupling doesn't change the gap in r²SCAN on this structure, and so is taken not to change HSE06's.", "The remaining notes are on the crystal's structure and ground state.", "Its volume ends 8% smaller than in the measured structure from which it began. The calculation leaves out thermal and zero-point expansion."]}, "run_times": {"this_property": ["HSE06 single point with band energies (54 atoms, 12 k-points, bands at 4 k-points): 26 s on 16 vCPUs (AMD EPYC).", "r²SCAN single point, 2 runs (54 atoms): 9 s (20 k-points) and 15 s (96 k-points) on 16 vCPUs (AMD EPYC).", "r²SCAN single point with band energies, 3 runs (54 atoms, 20 k-points): from 10 s (bands at 15 k-points) to 18 s (bands at 80 k-points) on 16 vCPUs (AMD EPYC), summing to 44 s.", "r²SCAN+SOC single point with band energies (54 atoms, 20 k-points, with a search for the band edges over many further k-points): 21 s on 16 vCPUs (AMD EPYC).", "Together these used 31 vCPU-minutes.", "Of these, the runs added for a study of the band edges with spin–orbit coupling (methods run: r²SCAN, r²SCAN+SOC) used 24 vCPU-minutes.", "A calculation may also rest on runs that weren't added for it."]}}